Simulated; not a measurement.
{"formula": "BiTiNbO6", "space_group": "P1", "property": "refractive index and optical absorption", "method": {"name": "r²SCAN with spin–orbit coupling, by independent particles, with the shift that would give HSE06's gap without the coupling, and without excitons, local fields or phonons", "program": "dft", "known_error": "In our tests it missed 15 measured gaps of compounds of Tl, Pb or Bi by 0.4 eV on average, mostly too low, and eight refractive indices were 4% too high."}, "notes": ["Each transition is smeared by 0.1 eV, which limits how well an onset is placed.", "The onsets share the error of HSE06's gap. In our tests on 25 oxides of early transition metals to which it gave 2 to 4 eV, HSE06 missed the measured gap, mostly an edge of absorption, by 0.4 eV on average, and was usually too wide.", "The remaining notes are on the crystal's structure and ground state.", "With spin–orbit coupling a gap in r²SCAN is usually too narrow, so it needn't be nearer the real one than the gap without."], "values": {"refractive_index_at_long_wavelengths": 2.3, "electronic_permittivity": 5.29, "refractive_index_at_589_nm": 2.4, "refractive_index_at_589_nm_by_polarisation": {"at 49° from c": 2.36, "at 47° from c": 2.38, "at 39° from a": 2.45}, "birefringence_at_long_wavelengths": 0.079, "birefringence_at_589_nm": 0.088, "abbe_number": 18, "onset_of_direct_absorption_at_1_per_μm_eV": 3.77, "onset_above_band_gap_eV": 0.28, "onset_of_direct_absorption_at_10_per_μm_eV": 4.0, "direct_absorption_at_589_nm_per_μm": 0, "efficiency_of_an_ideal_solar_cell_0.5_μm_thick_by_direct_absorption_percent": 0.4}, "structure": {"cell": {"a": 5.286, "b": 6.944, "c": 7.569, "alpha": 67.96, "beta": 69.97, "gamma": 81.75}, "sites": [["Bi", "1a", 0, 0, 0], ["Bi", "1a", 0.4645, 0.9902, 0.5027], ["Ti", "1a", 0.0103, 0.3565, 0.2367], ["Ti", "1a", 0.5243, 0.3655, 0.7208], ["Nb", "1a", 0.4336, 0.5996, 0.2819], ["Nb", "1a", 0.9295, 0.5887, 0.7968], ["O", "1a", 0.0111, 0.849, 0.7804], ["O", "1a", 0.1565, 0.6586, 0.1667], ["O", "1a", 0.1975, 0.3765, 0.9472], ["O", "1a", 0.2458, 0.5778, 0.5661], ["O", "1a", 0.2853, 0.2934, 0.3489], ["O", "1a", 0.4188, 0.1124, 0.739], ["O", "1a", 0.5664, 0.8641, 0.188], ["O", "1a", 0.6477, 0.6586, 0.6898], ["O", "1a", 0.7082, 0.4281, 0.4384], ["O", "1a", 0.7355, 0.5167, 0.0835], ["O", "1a", 0.7966, 0.2865, 0.8293], ["O", "1a", 0.8782, 0.0978, 0.3176]], "relaxed_in": "r²SCAN", "starting_structure": "a calculated one from the Materials Project"}, "ground_state": {"method": "r²SCAN", "program": "dft", "energy_above_hull_meV_per_atom": 10, "magnetic_order": "none"}, "notes_on_the_results": {"notes": ["Every transition is moved up by 0.86 eV, which without the coupling would make the least direct gap 3.77 eV, as in HSE06. The coupling narrows r²SCAN's least direct gap by 0.11 eV, to 2.79 eV, which the shift makes 3.66 eV. It narrows r²SCAN's band gap by 0.24 eV, and the same change turns the 3.73 eV in HSE06 into 3.49 eV.", "Some polarisation reaches 1 per μm at 3.71 eV, and at 3.84 eV all of them do, a spread of 0.13 eV. The first polarisation lies at 56° from c and the last at 27° from b, 83° apart.", "Up to 11 eV, the mean ε₂, smoothed, has a peak of 8.0 at 6.0 eV.", "Without the coupling, by the same functional and shift, absorption would reach 1 per μm at 3.91 eV, which is 0.18 eV above its band gap of 3.73 eV; the spread between polarisations would be 0.20 eV; the index at 589 nm would be 2.36; the Abbe number would be 20.3; a film's efficiency would be 0.1%.", "The remaining notes are on the crystal's structure and ground state.", "Without spin–orbit coupling, a wide gap in r²SCAN of an oxide of Bi is typically within about 10% of the measured edge of absorption."]}, "run_times": {"this_property": ["r²SCAN single point (18 atoms, 45 k-points): 19 s on 4 vCPUs (AMD EPYC).", "HSE06 single point with band energies (18 atoms, 45 k-points, bands at 11 k-points): 45 s on 16 vCPUs (AMD EPYC).", "r²SCAN+SOC single point with band energies (18 atoms, 45 k-points, with a search for the band edges over many further k-points): 34 s on 16 vCPUs (AMD EPYC).", "r²SCAN+SOC single point with independent-particle optics (18 atoms, 96 k-points, 768-point k-mesh for the optics, 146 empty bands): 27 min on 32 vCPUs (AMD EPYC).", "r²SCAN single point with independent-particle optics, 2 runs (18 atoms, 73 empty bands): 4.2 min (80 k-points) and 5.0 min (96 k-points, 768-point k-mesh for the optics) on 16 vCPUs (AMD EPYC).", "Together these used 17 vCPU-hours."]}}